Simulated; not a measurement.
{"formula": "TlGeAsO4", "space_group": "P2_1/m", "property": "band gap", "method": {"name": "HSE06, without phonons or spin–orbit coupling, but for the values that name the coupling", "program": "dft", "known_error": "In our tests on crystals other than halides to which it gave 4 to 6 eV, HSE06 missed 14 measured band gaps by 0.4 eV on average, nearly always too narrow, and 28 edges of absorption by as much, either way."}, "notes": ["HSE06's band edges were sought on its k-mesh, at points where the ground state's bands lie at or near their edges, and where its own levels pointed to a narrower gap. So a place that symmetry doesn't fix is usually taken from those bands, and is only rough.", "The change that spin–orbit coupling makes to the gap is from HSE06 made self-consistent with it.", "Coordinates of k are in the reciprocal axes of the conventional cell."], "values": {"band_gap_eV": 4.15, "gap_type": "direct", "valence_top_at": "near k = (0.5, 0.44, 0)", "conduction_bottom_at": "near k = (0.5, 0.44, 0)", "least_direct_gap_eV": 4.15, "band_gap_with_spin_orbit_eV": 4.04, "least_direct_gap_with_spin_orbit_eV": 4.04}, "structure": {"cell": {"a": 6.508, "b": 5.436, "c": 7.288, "beta": 105.1}, "sites": [["Tl", "2e", 0.2313, 0.25, 0.0229], ["Ge", "2e", 0.7981, 0.25, 0.3142], ["As", "2e", 0.2693, 0.25, 0.5064], ["O", "2e", 0.0015, 0.25, 0.5345], ["O", "2e", 0.8803, 0.25, 0.1115], ["O", "4f", 0.3676, 0.0068, 0.6697]], "relaxed_in": "r²SCAN+rVV10", "starting_structure": "a calculated one from the Alexandria database"}, "ground_state": {"method": "r²SCAN+rVV10", "program": "dft", "energy_above_hull_meV_per_atom": 99, "band_gap_eV": 3.38, "band_gap_with_spin_orbit_eV": 3.27, "magnetic_order": "none"}, "run_times": {"this_property": ["HSE06 single point with band energies, 2 runs (14 atoms): 14 s (18 k-points, bands at 1 k-point) and 20 s (24 k-points, bands at 6 k-points) on 16 vCPUs (Intel Xeon).", "HSE06+SOC single point with band energies (14 atoms, 18 k-points, bands at 1 k-point): 43 s on 16 vCPUs (AMD EPYC).", "Together these used 21 vCPU-minutes."]}}